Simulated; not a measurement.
{"series": "Core levels after adsorption of N2O on monoclinic HfO₂(-111)", "what_changes": "how the surface is ended", "about": "These values are gathered from the members' own records, and the series may have further members that aren't given here. A pair of members is compared in the methods that have both. The methods disagree on it if two put it in opposite orders, each by more than any stated margin, and it's otherwise too close to tell if one is within that margin. Signs are counted likewise. A percentage is null where the mean size is within the margin. Agreement between methods doesn't show that they're right.", "quantities": [{"quantity": "O 1s binding energy from the clean face's vacuum level, in eV", "methods_and_checks": ["Plane-wave PAW DFT in VASP 6.6.1, as the difference of total energies with and without a core hole, corrected on a surface for the hole's periodic images. Each functional takes the same structure, which r²SCAN+rVV10 in our DFT code relaxed, mostly from a learned potential's proposal. Each element's binding energies are tied to one measured line, so the functionals' agreement on their size shows little, and it's their changes between members that test them. The runs have a frozen core, and on our test molecules r²SCAN's 2p shifts of Al, Si, P and S were on average 6 to 7% larger than all-electron PySCF's, by up to 0.6 eV, and some metals' were off by as large a share or more. A small shift whose initial- and final-state parts nearly cancel can be off by a larger one. A member with unlike atoms of an element gives the sort that its note names. Unless the quantity names an element, that atom can be of another element from one member to the next, as the one that binds comes first. Outside metals each face has its own zero, its vacuum level, so a change of binding energy between faces includes that of their potentials, and spectra wouldn't show it as it stands. Members can differ in their site and coverage, and their own records have the known errors."], "members": [{"member": "bare monoclinic HfO₂(-111)", "note": "1s of O in N2O, bonded to N, and to Hf of the surface; its own record has a doubt; its sort is unchecked against measurements. Its energy was slow to settle, probably as electrons drifted into a level that the hole pulls down, so every functional's value may include some or all of that transfer.", "HSE06": 541.11, "PBEsol": 541.05}, {"member": "hydroxylated monoclinic HfO₂(-111), with 2.3 terminal OH and 2.3 bridging OH per nm²", "note": "1s of O in N2O, bonded to N, and to Hf of the surface; its own record has a doubt; its sort is unchecked against measurements. Its energy was slow to settle, probably as electrons drifted into a level that the hole pulls down, so every functional's value may include some or all of that transfer.", "HSE06": 540.71, "PBEsol": 540.65}]}, {"quantity": "shift from free N2O's O bonded to N, in eV", "methods_and_checks": ["Plane-wave PAW DFT in VASP 6.6.1, as the difference of total energies with and without a core hole, corrected on a surface for the hole's periodic images. Each functional takes the same structure, which r²SCAN+rVV10 in our DFT code relaxed, mostly from a learned potential's proposal. Each element's binding energies are tied to one measured line, so the functionals' agreement on their size shows little, and it's their changes between members that test them. The runs have a frozen core, and on our test molecules r²SCAN's 2p shifts of Al, Si, P and S were on average 6 to 7% larger than all-electron PySCF's, by up to 0.6 eV, and some metals' were off by as large a share or more. A small shift whose initial- and final-state parts nearly cancel can be off by a larger one. A member with unlike atoms of an element gives the sort that its note names. Unless the quantity names an element, that atom can be of another element from one member to the next, as the one that binds comes first. Outside metals each face has its own zero, its vacuum level, so a change of binding energy between faces includes that of their potentials, and spectra wouldn't show it as it stands. Members can differ in their site and coverage, and their own records have the known errors."], "members": [{"member": "bare monoclinic HfO₂(-111)", "note": "1s of O in N2O, bonded to N, and to Hf of the surface; counted from free N2O's O bonded to N; its own record has a doubt; its sort is unchecked against measurements. Its energy was slow to settle, probably as electrons drifted into a level that the hole pulls down, so every functional's value may include some or all of that transfer.", "HSE06": -0.57, "PBEsol": -0.77}, {"member": "hydroxylated monoclinic HfO₂(-111), with 2.3 terminal OH and 2.3 bridging OH per nm²", "note": "1s of O in N2O, bonded to N, and to Hf of the surface; counted from free N2O's O bonded to N; its own record has a doubt; its sort is unchecked against measurements. Its energy was slow to settle, probably as electrons drifted into a level that the hole pulls down, so every functional's value may include some or all of that transfer.", "HSE06": -0.97, "PBEsol": -1.17}]}, {"quantity": "N 1s binding energy from the clean face's vacuum level, in eV", "methods_and_checks": ["Plane-wave PAW DFT in VASP 6.6.1, as the difference of total energies with and without a core hole, corrected on a surface for the hole's periodic images. Each functional takes the same structure, which r²SCAN+rVV10 in our DFT code relaxed, mostly from a learned potential's proposal. Each element's binding energies are tied to one measured line, so the functionals' agreement on their size shows little, and it's their changes between members that test them. The runs have a frozen core, and on our test molecules r²SCAN's 2p shifts of Al, Si, P and S were on average 6 to 7% larger than all-electron PySCF's, by up to 0.6 eV, and some metals' were off by as large a share or more. A small shift whose initial- and final-state parts nearly cancel can be off by a larger one. A member with unlike atoms of an element gives the sort that its note names. Unless the quantity names an element, that atom can be of another element from one member to the next, as the one that binds comes first. Outside metals each face has its own zero, its vacuum level, so a change of binding energy between faces includes that of their potentials, and spectra wouldn't show it as it stands. Members can differ in their site and coverage, and their own records have the known errors."], "members": [{"member": "bare monoclinic HfO₂(-111)", "note": "1s of N in N2O, bonded to N and O; its own record has a doubt; its sort is unchecked against measurements. Its energy was slow to settle, probably as electrons drifted into a level that the hole pulls down, so every functional's value may include some or all of that transfer. Its values, but for PBEsol's, are from a second start, which stops sooner, with less transfer of electrons, and where a transfer is real the first may be the better.", "HSE06": 411.64, "PBEsol": 410.7}, {"member": "hydroxylated monoclinic HfO₂(-111), with 2.3 terminal OH and 2.3 bridging OH per nm²", "note": "1s of N in N2O, bonded to N and O; its own record has a doubt; its sort is unchecked against measurements. Its energy was slow to settle, probably as electrons drifted into a level that the hole pulls down, so every functional's value may include some or all of that transfer. Its values, but for PBEsol's, are from a second start, which stops sooner, with less transfer of electrons, and where a transfer is real the first may be the better.", "HSE06": 411.42, "PBEsol": 410.45}]}, {"quantity": "shift from free N2O's N bonded to N and O, in eV", "methods_and_checks": ["Plane-wave PAW DFT in VASP 6.6.1, as the difference of total energies with and without a core hole, corrected on a surface for the hole's periodic images. Each functional takes the same structure, which r²SCAN+rVV10 in our DFT code relaxed, mostly from a learned potential's proposal. Each element's binding energies are tied to one measured line, so the functionals' agreement on their size shows little, and it's their changes between members that test them. The runs have a frozen core, and on our test molecules r²SCAN's 2p shifts of Al, Si, P and S were on average 6 to 7% larger than all-electron PySCF's, by up to 0.6 eV, and some metals' were off by as large a share or more. A small shift whose initial- and final-state parts nearly cancel can be off by a larger one. A member with unlike atoms of an element gives the sort that its note names. Unless the quantity names an element, that atom can be of another element from one member to the next, as the one that binds comes first. Outside metals each face has its own zero, its vacuum level, so a change of binding energy between faces includes that of their potentials, and spectra wouldn't show it as it stands. Members can differ in their site and coverage, and their own records have the known errors."], "members": [{"member": "bare monoclinic HfO₂(-111)", "note": "1s of N in N2O, bonded to N and O; counted from free N2O's N bonded to N and O; its own record has a doubt; its sort is unchecked against measurements. Its energy was slow to settle, probably as electrons drifted into a level that the hole pulls down, so every functional's value may include some or all of that transfer. Its values, but for PBEsol's, are from a second start, which stops sooner, with less transfer of electrons, and where a transfer is real the first may be the better.", "HSE06": -1.22, "PBEsol": -1.69}, {"member": "hydroxylated monoclinic HfO₂(-111), with 2.3 terminal OH and 2.3 bridging OH per nm²", "note": "1s of N in N2O, bonded to N and O; counted from free N2O's N bonded to N and O; its own record has a doubt; its sort is unchecked against measurements. Its energy was slow to settle, probably as electrons drifted into a level that the hole pulls down, so every functional's value may include some or all of that transfer. Its values, but for PBEsol's, are from a second start, which stops sooner, with less transfer of electrons, and where a transfer is real the first may be the better.", "HSE06": -1.44, "PBEsol": -1.94}]}, {"quantity": "shift from free N2O's N bonded to N, in eV", "methods_and_checks": ["Plane-wave PAW DFT in VASP 6.6.1, as the difference of total energies with and without a core hole, corrected on a surface for the hole's periodic images. Each functional takes the same structure, which r²SCAN+rVV10 in our DFT code relaxed, mostly from a learned potential's proposal. Each element's binding energies are tied to one measured line, so the functionals' agreement on their size shows little, and it's their changes between members that test them. The runs have a frozen core, and on our test molecules r²SCAN's 2p shifts of Al, Si, P and S were on average 6 to 7% larger than all-electron PySCF's, by up to 0.6 eV, and some metals' were off by as large a share or more. A small shift whose initial- and final-state parts nearly cancel can be off by a larger one. A member with unlike atoms of an element gives the sort that its note names. Unless the quantity names an element, that atom can be of another element from one member to the next, as the one that binds comes first. Outside metals each face has its own zero, its vacuum level, so a change of binding energy between faces includes that of their potentials, and spectra wouldn't show it as it stands. Members can differ in their site and coverage, and their own records have the known errors."], "members": [{"member": "bare monoclinic HfO₂(-111)", "note": "1s of N in N2O, bonded to N; counted from free N2O's N bonded to N; its own record has a doubt; its sort is unchecked against measurements. Its energy was slow to settle, probably as electrons drifted into a level that the hole pulls down, so every functional's value may include some or all of that transfer.", "HSE06": -0.81, "PBEsol": -1.14}, {"member": "hydroxylated monoclinic HfO₂(-111), with 2.3 terminal OH and 2.3 bridging OH per nm²", "note": "1s of N in N2O, bonded to N; counted from free N2O's N bonded to N; its own record has a doubt; its sort is unchecked against measurements. Its energy was slow to settle, probably as electrons drifted into a level that the hole pulls down, so every functional's value may include some or all of that transfer.", "r²SCAN": -1.32, "HSE06": -1.08, "PBEsol": -1.4}]}, {"quantity": "shift from the substrate's own line, of a surface atom that the species has changed, in eV", "methods_and_checks": ["Plane-wave PAW DFT in VASP 6.6.1, as the difference of total energies with and without a core hole, corrected on a surface for the hole's periodic images. Each functional takes the same structure, which r²SCAN+rVV10 in our DFT code relaxed, mostly from a learned potential's proposal. Each element's binding energies are tied to one measured line, so the functionals' agreement on their size shows little, and it's their changes between members that test them. The runs have a frozen core, and on our test molecules r²SCAN's 2p shifts of Al, Si, P and S were on average 6 to 7% larger than all-electron PySCF's, by up to 0.6 eV, and some metals' were off by as large a share or more. A small shift whose initial- and final-state parts nearly cancel can be off by a larger one. A member with unlike atoms of an element gives the sort that its note names. Unless the quantity names an element, that atom can be of another element from one member to the next, as the one that binds comes first. Outside metals each face has its own zero, its vacuum level, so a change of binding energy between faces includes that of their potentials, and spectra wouldn't show it as it stands. Members can differ in their site and coverage, and their own records have the known errors."], "members": [{"member": "bare monoclinic HfO₂(-111)", "note": "4f7/2 of surface Hf bonded to 6 O, and to O of the species; its sort is unchecked against measurements", "r²SCAN": 0.31, "HSE06": 0.33, "PBEsol": 0.3}, {"member": "hydroxylated monoclinic HfO₂(-111), with 2.3 terminal OH and 2.3 bridging OH per nm²", "note": "4f7/2 of surface Hf bonded to 6 O, and to O of the species; its sort is unchecked against measurements", "r²SCAN": 0.21, "HSE06": 0.23, "PBEsol": 0.21}], "agreement": {"margin": 0.1, "all methods": {"on_each_member's_sign": {"agree": 2, "disagree": 0}, "on_each_pair's_order": {"agree": 0, "disagree": 0, "too_close_to_tell": 1}}, "HSE06 against r²SCAN": {"on_each_member's_sign": {"agree": 2, "disagree": 0}, "on_each_pair's_order": {"agree": 0, "disagree": 0, "too_close_to_tell": 1}, "mean_difference": 0.02, "mean_absolute_difference_as_percent_of_the_mean_size": 7.7, "mean_absolute_difference_in_changes_between_members_as_percent_of_their_mean_size": null}, "PBEsol against r²SCAN": {"on_each_member's_sign": {"agree": 2, "disagree": 0}, "on_each_pair's_order": {"agree": 0, "disagree": 0, "too_close_to_tell": 1}, "mean_difference": -0.005, "mean_absolute_difference_as_percent_of_the_mean_size": 1.9, "mean_absolute_difference_in_changes_between_members_as_percent_of_their_mean_size": null}}}]}